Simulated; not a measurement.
{"formula": "Pd8GaGe2", "space_group": "C2/m", "property": "plasma frequency and Fermi velocity", "method": {"name": "r²SCAN", "program": "The DFT code and BoltzTraP2 26.3.1", "known_error": "In our tests on 28 metals, its plasma frequencies missed the measured ones by 13% in the median and were mostly too high, most of all in the magnets Fe and FeSn, at 1.7 and 2.6 times the measured."}, "notes": ["BoltzTraP2 interpolated the bands from 2731 irreducible k-points. The sums over the Fermi surface are at 300 K, without spin–orbit coupling. The plasma frequency is Drude's, unscreened. All electrons are taken to have one mean free path λ, which isn't calculated. Correlations that make electrons heavier are left out."], "values": {"plasma_frequency_eV": 4.74, "rms_fermi_velocity_1e5_m_per_s": 5.7, "resistivity_times_mean_free_path_1e-16_ohm_m2": 13.1, "lowest_plasma_frequency_eV": 4.13, "highest_plasma_frequency_eV": 5.26, "resistivity_times_mean_free_path_along_best_axis_1e-16_ohm_m2": 11.2, "resistivity_times_mean_free_path_along_worst_axis_1e-16_ohm_m2": 16.3}, "structure": {"cell": {"a": 14.388, "b": 4.084, "c": 6.012, "beta": 110.32}, "sites": [["Pd", "4i", 0.0938, 0, 0.4607], ["Pd", "4i", 0.1721, 0, 0.9572], ["Pd", "4i", 0.3087, 0, 0.7102], ["Pd", "4i", 0.472, 0, 0.2189], ["Ga", "2a", 0, 0, 0], ["Ge", "4i", 0.3198, 0, 0.315]], "relaxed_in": "r²SCAN", "starting_structure": "a calculated one from the Alexandria database"}, "ground_state": {"method": "r²SCAN", "program": "dft", "energy_above_hull_meV_per_atom": 29, "magnetic_order": "none"}, "notes_on_the_results": {"notes": ["The plasma frequency is 5.26 eV along b, 4.77 at 2° from the normal to the ab plane and 4.13 at 2° from a, with a root mean square of 4.74. On their own k-mesh, these sums have 0.40 states per eV and atom at the Fermi level.", "The resistivity times λ is 11.2 × 10⁻¹⁶ Ω m² along b, 12.8 at 4° from the normal to the ab plane and 16.3 at 4° from a, with a harmonic mean of 13.1."]}, "run_times": {"this_property": ["r²SCAN single point with band energies, 9 runs (11 atoms, 315 k-points): from 14 s (bands at 128 k-points) to 30 s (bands at 952 k-points) on 16 vCPUs (AMD EPYC), summing to 3.5 min.", "BoltzTraP2, band interpolation and Boltzmann transport, 4 runs (11 atoms, 5 bands): from 6 s (128 irreducible k-points) to 34 s (2,731 irreducible k-points) on 4 vCPUs (Intel Xeon), summing to 53 s.", "Together these used 60 vCPU-minutes."]}}